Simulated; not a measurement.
{"formula": "CuNiIO6", "space_group": "P4_2nm", "property": "plasma frequency and Fermi velocity", "method": {"name": "r²SCAN", "program": "The DFT code and BoltzTraP2 26.3.1", "known_error": "In our tests on 28 metals, its plasma frequencies missed the measured ones by 13% in the median and were mostly too high, most of all in the magnets Fe and FeSn, at 1.7 and 2.6 times the measured."}, "notes": ["BoltzTraP2 interpolated the bands from 288 irreducible k-points. The sums over the Fermi surface are at 300 K, without spin–orbit coupling. The plasma frequency is Drude's, unscreened. All electrons are taken to have one mean free path λ, which isn't calculated. Correlations that make electrons heavier are left out.", "These are the figures of the magnetic order that is given, and can change much with that order.", "The remaining notes are on the crystal's structure and ground state.", "r²SCAN binds monovalent Cu in oxides too weakly against divalent Cu and the metal, by about 0.1 eV for each Cu atom in our test against measurement. So it makes Cu₂O unstable against CuO and Cu, though the real one is stable.", "Without a U, r²SCAN can turn an insulating oxide or halide with moments into a metal.", "r²SCAN can give a metal moments that are too large, or that the real one lacks, and can choose the wrong order."], "caution": "Some of these results are doubtful; see the notes after them.", "values": {"plasma_frequency_eV": 0.3, "rms_fermi_velocity_1e5_m_per_s": 1.46, "resistivity_times_mean_free_path_1e-16_ohm_m2": 929, "lowest_plasma_frequency_eV": 0.22, "highest_plasma_frequency_eV": 0.34, "resistivity_times_mean_free_path_along_best_axis_1e-16_ohm_m2": 817, "resistivity_times_mean_free_path_along_worst_axis_1e-16_ohm_m2": null, "spin_polarisation_of_current_percent": 100}, "structure": {"cell": {"a": 4.543, "c": 8.988}, "sites": [["Cu", "2a", 0, 0, 0], ["Ni", "2a", 0, 0, 0.3314], ["I", "2a", 0, 0, 0.6654], ["O", "4c", 0.1921, 0.1921, 0.8267], ["O", "4c", 0.1922, 0.1922, 0.5037], ["O", "4c", 0.2036, 0.2036, 0.1655]], "relaxed_in": "r²SCAN", "starting_structure": "a calculated one from the Alexandria database"}, "ground_state": {"method": "r²SCAN", "program": "dft", "energy_above_hull_meV_per_atom": 4, "magnetic_order": "ferrimagnetic"}, "notes_on_the_results": {"notes": ["The plasma frequency is 0.34 eV in the ab plane and 0.22 along c, with a root mean square of 0.30.", "The resistivity times λ is 817 × 10⁻¹⁶ Ω m² in the ab plane and 1300 along c, with a harmonic mean of 929. A product of over 999 isn't given as a value, since it is only rough, and the k-mesh's noise can make it far too low.", "The mean plasma frequency is 0.00 eV for the spin of the positive moments and 0.30 eV for the spin of the negative moments, which add in squares. In these sums the two spins have 0.00 and 0.02 states per eV and atom. With one relaxation time, the current's spin polarisation is 100%, in favour of the spin of the negative moments.", "In this method it has few carriers, whose number rests on a slight overlap of the bands, so these figures are only rough."]}, "run_times": {"this_property": ["r²SCAN single point with band energies, 5 runs (18 atoms, 486 k-points, spin-polarised): from 67 s (bands at 50 k-points) to 2.6 min (bands at 288 k-points) on 16 vCPUs (Intel Xeon), summing to 9.2 min.", "BoltzTraP2, band interpolation and Boltzmann transport, 3 runs (18 atoms): from 3 s (7 bands, 50 irreducible k-points) to 4 s (8 bands, 288 irreducible k-points) on 4 vCPUs (AMD EPYC), summing to 10 s.", "Together these used 2.5 vCPU-hours."]}}